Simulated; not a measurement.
{"formula": "Rb2Ag(CO3)2", "space_group": "C2/m", "property": "effective masses", "method": {"name": "r²SCAN without spin–orbit coupling or phonons, as the bare bands' conductivity masses, averaged over each edge's carriers at 300 K", "program": "The DFT code and BoltzTraP2 26.3.1", "known_error": "We have no test on magnets, whose masses depend strongly on the functional."}, "notes": ["A carrier's mass is the harmonic mean over directions.", "The distance to the next band is the least at one k-point, among the states within 0.1 eV of the edge.", "The moments are held in their order, which a real crystal may have lost at 300 K. Another order, even of nearly the same energy, can halve or double a heavy mass.", "Values are capped at 50 mₑ. A heavier mass is only rough, and the interpolation's noise can make it far too light.", "The remaining notes are on the crystal's structure and ground state.", "r²SCAN can choose the wrong magnetic order, or give one to a crystal that really has none."], "caution": "Some of these results are doubtful; see the notes after them.", "values": {"electron_mass_mₑ": 0.59, "electron_masses_by_direction_mₑ": {"along b": 0.2, "across that direction": "over 50"}, "electron_density_of_states_mass_mₑ": 6.9, "effective_density_of_conduction_states_at_300_K_per_cm3": 4.6e+20, "distance_to_the_next_conduction_band_of_its_spin_eV": 3.74, "hole_mass_mₑ": 0.5, "hole_masses_by_direction_mₑ": {"along b": 0.17, "at 12° from [101]": "over 50", "at 21° from c": "over 50"}, "hole_density_of_states_mass_mₑ": 5.7, "effective_density_of_valence_states_at_300_K_per_cm3": 3.4e+20, "distance_to_the_next_valence_band_of_its_spin_eV": 0.54}, "structure": {"cell": {"a": 11.507, "b": 5.131, "c": 6.556, "beta": 114.81}, "sites": [["Rb", "4i", 0.1888, 0, 0.6918], ["Ag", "2a", 0, 0, 0], ["C", "4i", 0.4928, 0, 0.2204], ["O", "4i", 0.3733, 0, 0.1442], ["O", "8j", 0.0606, 0.2857, 0.2648]], "relaxed_in": "r²SCAN", "starting_structure": "a calculated one from the Alexandria database"}, "ground_state": {"method": "r²SCAN", "program": "dft", "energy_above_hull_meV_per_atom": 0, "magnetic_order": "antiferromagnetic"}, "notes_on_the_results": {"notes": ["Electrons: 0.20 mₑ along b and over 160 across that direction, with a harmonic mean of 0.59. Their density-of-states mass, with all bands and valleys, is 6.94 mₑ. At the edge's own wavevector, the next band of its spin lies 4.25 eV higher. Among the states within 0.1 eV of the edge, that vertical distance falls to about 3.74 eV.", "Holes: 0.17 mₑ along b, 100 at 12° from [101] and over 280 at 21° from c, with a harmonic mean of 0.50. Their density-of-states mass, with all bands and valleys, is 5.72 mₑ. At the edge's own wavevector, the next band of its spin lies 0.67 eV lower. Among the states within 0.1 eV of the edge, that vertical distance falls to about 0.54 eV.", "The gap of these bands, 0.46 eV, is well under HSE06's, 1.82, so a light band's mass is probably too light.", "The magnetic cell is twice as large as the crystal's primitive cell. That folds the bands, so the next band can be the same one, brought from another wavevector.", "The remaining notes are on the crystal's structure and ground state.", "In r²SCAN, a gap as narrow as this crystal's is often half the real one, or less."]}, "run_times": {"this_property": ["r²SCAN single point with band energies, 5 runs (22 atoms, 288 k-points, spin-polarised): from 44 s (bands at 320 k-points) to 98 s (bands at 275 k-points) on 16 vCPUs, summing to 5.4 min.", "BoltzTraP2, band interpolation and Boltzmann transport (22 atoms, 4 bands, 624 irreducible k-points): 9 s on 4 vCPUs (AMD EPYC).", "Together these used 88 vCPU-minutes."]}}